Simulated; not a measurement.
{"formula": "Ce5NiPb3", "space_group": "P6_3/mcm", "property": "plasma frequency and Fermi velocity", "method": {"name": "r²SCAN", "program": "The DFT code and BoltzTraP2 26.3.1", "known_error": "In our tests on 28 metals, its plasma frequencies missed the measured ones by 13% in the median and were mostly too high, most of all in the magnets Fe and FeSn, at 1.7 and 2.6 times the measured."}, "notes": ["BoltzTraP2 interpolated the bands from 180 irreducible k-points. The sums over the Fermi surface are at 300 K, without spin–orbit coupling. The plasma frequency is Drude's, unscreened. All electrons are taken to have one mean free path λ, which isn't calculated. Correlations that make electrons heavier are left out.", "These are the figures of the magnetic order that is given, and can change much with that order.", "Where Ce's 4f states lie at the Fermi level, their correlation can make the real velocity and plasma frequency far lower.", "The remaining notes are on the crystal's structure and ground state.", "r²SCAN leaves the 4f electron of trivalent Ce at the Fermi level, which can make an insulator a metal. A partly filled 4f shell has several states in r²SCAN, and a calculation can end in one that is up to 0.1 eV per atom above the lowest.", "r²SCAN can give a metal moments that are too large, or that the real one lacks, and can choose the wrong order."], "caution": "The crystal's structure or ground state is in some doubt; see the notes after the results.", "structure": {"cell": {"a": 9.554, "c": 6.924}, "sites": [["Ce", "4d", "1/3", "2/3", 0], ["Ce", "6g", 0.2388, 0, 0.25], ["Ni", "2b", 0, 0, 0], ["Pb", "6g", 0.6027, 0, 0.25]], "relaxed_in": "r²SCAN", "starting_structure": "a calculated one from the Materials Project"}, "values": {"plasma_frequency_eV": 1.3, "rms_fermi_velocity_1e5_m_per_s": 1.61, "resistivity_times_mean_free_path_1e-16_ohm_m2": 54.4, "lowest_plasma_frequency_eV": 1.04, "highest_plasma_frequency_eV": 1.71, "resistivity_times_mean_free_path_along_best_axis_1e-16_ohm_m2": 32.4, "resistivity_times_mean_free_path_along_worst_axis_1e-16_ohm_m2": 82.4, "spin_polarisation_of_current_percent": 36}, "ground_state": {"method": "r²SCAN", "program": "dft", "energy_above_hull_meV_per_atom": 72, "magnetic_order": "ferromagnetic", "kind_of_order_is_decided_in_this_method": false}, "notes_on_the_results": {"notes": ["The plasma frequency is 1.04 eV in the ab plane and 1.71 along c, with a root mean square of 1.30.", "The resistivity times λ is 82.4 × 10⁻¹⁶ Ω m² in the ab plane and 32.4 along c, with a harmonic mean of 54.4.", "The mean plasma frequency is 1.07 eV for the majority spin and 0.74 eV for the minority spin, which add in squares. In these sums the two spins have 0.72 and 0.04 states per eV and atom, with root-mean-square velocities of 1.37 and 3.95 × 10⁵ m/s. With one relaxation time, the current's spin polarisation is 36%, in favour of the majority spin.", "The remaining notes are on the crystal's structure and ground state.", "The search of magnetic orders also led to another form, with space group P-62m and 30.44 Å³ per atom, which is 10 meV per atom lower, and which the energy above the hull doesn't count.", "In its magnetic order, a distortion shifts atoms by up to 0.02 Å, which is averaged out in the structure that is given."]}, "run_times": {"this_property": ["r²SCAN single point with band energies, 5 runs (18 atoms, 160 k-points, spin-polarised): from 27 min (bands at 36 k-points) to 34 min (bands at 320 k-points) on 16 vCPUs (AMD EPYC), summing to 2.5 h.", "BoltzTraP2, band interpolation and Boltzmann transport, 3 runs (18 atoms, 36 bands): from 6 s (79 irreducible k-points) to 10 s (180 irreducible k-points) on 4 vCPUs (Intel Xeon), summing to 24 s.", "Together these used 40 vCPU-hours."]}}